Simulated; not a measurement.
{"formula": "Co2NiSi", "space_group": "P4/mmm", "property": "band gap", "method": {"name": "HSE06, without phonons or spin–orbit coupling", "program": "dft", "known_error": "In our tests HSE06 closed several narrow gaps, of up to 0.3 eV, and an optical one of 0.75 eV. A zero can also be false where the real crystal has a lower symmetry."}, "notes": ["The remaining notes are on the crystal's structure and ground state.", "r²SCAN puts the magnetic metals Cr, Fe and Co too low in energy beside many of their compounds, so one that has been made can seem unstable, most of all where that element is among its competing phases.", "r²SCAN can give a metal moments that are too large, or that the real one lacks, and can choose the wrong order."], "structure": {"cell": {"a": 3.422, "c": 3.651}, "sites": [["Co", "2e", 0, 0.5, 0.5], ["Ni", "1a", 0, 0, 0], ["Si", "1c", 0.5, 0.5, 0]], "relaxed_in": "r²SCAN", "starting_structure": "a calculated one from the Alexandria database"}, "values": {"band_gap_eV": 0.0}, "ground_state": {"method": "r²SCAN", "program": "dft", "energy_above_hull_meV_per_atom": 56, "band_gap_eV": 0.0, "magnetic_order": "antiferromagnetic"}, "run_times": {"this_property": ["HSE06 single point with band energies (8 atoms, 216 k-points, bands at 9 k-points, spin-polarised): 45 s on 16 vCPUs (Intel Xeon).", "HSE06 single point (8 atoms, 216 k-points, spin-polarised): 61 s on 16 vCPUs (Intel Xeon).", "Together these used 28 vCPU-minutes."]}}